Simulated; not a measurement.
{"title": "The resistivity that dilute Sn adds to NiAl", "method": "Plane-wave PAW DFT in our DFT code, at 570 eV with a Fermi–Dirac smearing of 0.1 eV. In a small cell of 64 sites, r²SCAN relaxed each defect from one or more shaken starts with no symmetry, and the lowest end was searched for lower electronic and magnetic states in each functional but LAK, which is run without spin, and only where r²SCAN finds no moment. A moment that gains under 0.01 eV is dropped. That form, and up to two within 0.2 eV of it, were then relaxed with their symmetry held in a large cell of 216 sites at the crystal's own lattice, which chose between them. The resistivity is that of a lone defect in the infinite metal, to all orders in the large cell's self-consistent potential (on 4×4×4 k-points), and is averaged over its equivalent sites and orientations. One at.% is one defect for each 100 of the crystal's atoms. PBEsol, RPBE and LAK take the same structure, scaled to their own volume of the crystal. It's the cold, dilute limit, with no phonons, clusters or Kondo effect, and with no spin–orbit coupling unless that is named.", "our tests": "In our r²SCAN tests on about ten symmetric defects in six good metals, a denser mesh or a smearing of 0.04 eV changed the resistivity by at most 2%, and a cell of half the size by at most 4% (or 5% for one very weak scatterer). On 28 impurities' places, about twice as many fresh starts of the same kinds found nothing lower by more than about 0.01 eV, but other kinds of start often did. The functionals' spread is no bound on the error. Where H, B, C, N, O, F, P, S, Cl or Ar stands for a host atom, it was also searched from farther off that site. That found a lower form or pair at about one site in five, as their records say. Other guests had that search only in a few roomy hosts. About 600 of the searched sites also had a wider search in VASP, which led to a still lower form or pair at about 4% of them, so some of the rest probably have one too.", "lab check": "This method passed its lab check on elemental metals. The main method differed from the measured residual resistivities of 67 solutes and vacancies, in 12 elemental metals, by 30% on average, where our limit for passing is 35%. The 6 vacancies were off by a factor of 1.6 on average (5 too high), and the 12 solutes in cobalt by a factor of 1.6 on average (11 too low). The worst was a magnetic solute, too low by a factor of 4.9 in r²SCAN, but within a quarter in three other functionals. The main method differed from 6 less certain values, among them Ru's only two, by a factor of 2.3 on average. We found no measurement for Rh, Ir or a compound.", "host": {"formula": "NiAl", "structure": "CsCl type", "space group": "Pm-3m (221)", "a, b and c in r²SCAN, Å": [2.864, 2.864, 2.864]}, "defects": [{"defect": "Sn on the Ni site", "the added resistivity in the dilute limit, in µΩ·cm per at.%, as a mean over directions": {"r²SCAN": 3.37, "PBEsol": 3.22, "RPBE": 3.22, "LAK": 3.59}, "the methods' range, as % of their mean": 11, "that resistivity from the small cell, in r²SCAN": {"relaxed": 2.64, "with the host's atoms left on their sites": 4.76}, "the relaxed defect, in r²SCAN": {"nearest atoms' distances from it, Å (and those of their sites in the perfect crystal)": ["8 Al at 2.68 (2.48)", "6 Ni at 2.83 (2.86)"], "largest move of a host atom, Å": 0.2, "swelling of the crystal at a fixed number of sites, Å³, from the stress": 15.3, "Bader charge, e": -1.24, "host atoms' median Bader charges, e": {"Ni": -1.95, "Al": 1.94}}, "search": {"starts": 1}, "doubts": ["Some of these results are doubtful; see the notes after them."], "notes_on_the_results": {"doubts": ["The small cell's value is 22% lower, so the large one's may not have converged.", "Its r²SCAN energy of formation is about 0.3 eV lower than in the small cell, and so may not have converged.", "In r²SCAN it lies 0.4 eV above two separate defects, Sn on the Al site and Al on the Ni site, so it's probably only metastable against parting into those."]}}, {"defect": "Sn on the Al site", "the added resistivity in the dilute limit, in µΩ·cm per at.%, as a mean over directions": {"r²SCAN": 0.697, "PBEsol": 0.708, "RPBE": 0.714, "LAK": 0.676}, "the methods' range, as % of their mean": 5, "that resistivity from the small cell, in r²SCAN": {"relaxed": 0.679, "with the host's atoms left on their sites": 0.486}, "the relaxed defect, in r²SCAN": {"nearest atoms' distances from it, Å (and those of their sites in the perfect crystal)": ["8 Ni at 2.56 (2.48)", "6 Al at 2.91 (2.86)"], "largest move of a host atom, Å": 0.08, "swelling of the crystal at a fixed number of sites, Å³, from the stress": 7.7, "Bader charge, e": 0.07, "host atoms' median Bader charges, e": {"Ni": -1.94, "Al": 1.94}}, "search": {"starts": 1}}], "where it sits": {"about": "Each place's energy over the lowest one's, in eV, with any host atom that it replaces returned to the crystal. Vibrations are left out, and this doesn't say how much dissolves. The energies depend on the host's chemical potentials, and are given at the two outer bounds, where one of its own point defects costs nothing. A compound that forms a second phase first can stop an eV or more short of either. A functional is left out if those defects lack it, or if in it they would form by themselves. A place that is lowest at both bounds is lowest at any composition, and otherwise these don't settle it.", "at the bound that is rich in Ni": {"on the Ni site": {"r²SCAN": 3.2, "PBEsol": 3.04, "RPBE": 2.8}, "on the Al site": {"r²SCAN": 0.0, "PBEsol": 0.0, "RPBE": 0.0}}, "at the bound that is rich in Al": {"on the Ni site": {"r²SCAN": 1.15, "PBEsol": 1.05, "RPBE": 0.99}, "on the Al site": {"r²SCAN": 0.0, "PBEsol": 0.0, "RPBE": 0.0}}, "halfway between those": {"on the Ni site": {"r²SCAN": 2.17, "PBEsol": 2.05, "RPBE": 1.89}, "on the Al site": {"r²SCAN": 0.0, "PBEsol": 0.0, "RPBE": 0.0}}}, "series": ["The resistivity of Sn in place of an atom in conductors for wiring", "The resistivity of foreign atoms on the Ni site of NiAl", "The resistivity of foreign atoms on the Al site of NiAl"], "structures, in r²SCAN": {"crystal": {"primitive vectors, Å": [[2.864, 0.0, 0.0], [0.0, 2.864, 0.0], [0.0, 0.0, 2.864]], "atoms, Å": ["Ni 0 0 0", "Al 1.432 1.432 1.432"], "supercell, in primitive vectors": [[3, 3, 3], [-3, 3, -3], [-3, -3, 3]]}, "Sn on the Ni site": {"place in the crystal, Å": [0.0, 0.0, 0.0], "nearest atoms, from there": ["Sn 0 0 0", "Al 1.546 -1.546 -1.546", "Al -1.546 1.546 1.546", "Al 1.546 1.546 1.546", "Al 1.546 1.546 -1.546", "Al 1.546 -1.546 1.546", "Al -1.546 -1.546 -1.546", "Al -1.546 -1.546 1.546", "Al -1.546 1.546 -1.546", "Ni 2.832 0 0", "Ni -2.832 0 0", "Ni 0 0 2.832", "Ni 0 0 -2.832", "Ni 0 2.832 0", "Ni 0 -2.832 0", "Ni 0 2.878 -2.878", "Ni 0 -2.878 2.878", "Ni 0 -2.878 -2.878", "Ni 2.878 2.878 0", "Ni 2.878 -2.878 0", "Ni 2.878 0 2.878", "Ni 2.878 0 -2.878", "Ni -2.878 0 2.878", "Ni -2.878 2.878 0", "Ni 0 2.878 2.878", "Ni -2.878 -2.878 0", "Ni -2.878 0 -2.878"]}, "Sn on the Al site": {"place in the crystal, Å": [1.432, 1.432, 1.432], "nearest atoms, from there": ["Sn 0 0 0", "Ni 1.479 -1.479 -1.479", "Ni 1.479 1.479 -1.479", "Ni 1.479 -1.479 1.479", "Ni -1.479 -1.479 -1.479", "Ni -1.479 -1.479 1.479", "Ni -1.479 1.479 -1.479", "Ni -1.479 1.479 1.479", "Ni 1.479 1.479 1.479", "Al 2.909 0 0", "Al -2.909 0 0", "Al 0 0 2.909", "Al 0 0 -2.909", "Al 0 2.909 0", "Al 0 -2.909 0", "Al 0 2.874 -2.874", "Al 0 -2.874 2.874", "Al 0 -2.874 -2.874", "Al 2.874 2.874 0", "Al 2.874 -2.874 0", "Al 2.874 0 2.874", "Al 2.874 0 -2.874", "Al -2.874 0 2.874", "Al -2.874 2.874 0", "Al 0 2.874 2.874", "Al -2.874 -2.874 0", "Al -2.874 0 -2.874"]}}, "run_times": ["r²SCAN relaxation of the perfect crystal in our DFT code (2 atoms): 6 s on 8 vCPUs (AMD EPYC).", "r²SCAN relaxations from several starts, without symmetry, in our DFT code, 2 runs (64 atoms): 686 to 788 s each on 16 vCPUs (Intel Xeon, Intel Xeon 6975P-C).", "r²SCAN search for lower electronic states in our DFT code, 2 runs (64 atoms): 307 to 376 s each on 16 vCPUs (Intel Xeon, Intel Xeon 6975P-C).", "PBEsol stresses of the perfect crystal, for its volume, in our DFT code (2 atoms): 8 s on 8 vCPUs (AMD EPYC).", "PBEsol search for lower electronic states in our DFT code, 2 runs (64 atoms): 108 to 173 s each on 16 vCPUs (Intel Xeon).", "RPBE stresses of the perfect crystal, for its volume, in our DFT code (2 atoms): 9 s on 8 vCPUs (AMD EPYC).", "RPBE search for lower electronic states in our DFT code, 2 runs (64 atoms): 102 to 121 s each on 16 vCPUs (AMD EPYC 9755, Intel Xeon 6975P-C).", "r²SCAN relaxation in our DFT code, 2 runs (216 atoms): 55 to 108 s each on 16 vCPUs (AMD EPYC, Intel Xeon Platinum 8488C).", "r²SCAN residual resistivity in our DFT code, 6 runs (64 to 216 atoms): 33 to 637 s each on 16 vCPUs (Intel Xeon, Intel Xeon 6975P-C, Intel Xeon Platinum 8488C).", "PBEsol residual resistivity in our DFT code, 2 runs (216 atoms): 157 to 254 s each on 16 vCPUs (AMD EPYC, Intel Xeon).", "RPBE residual resistivity in our DFT code, 2 runs (216 atoms): 331 to 546 s each on 16 vCPUs (Intel Xeon, Intel Xeon 6975P-C).", "LAK stresses of the perfect crystal, for its volume, in our DFT code (2 atoms): 10 s on 8 vCPUs (AMD EPYC).", "LAK residual resistivity in our DFT code, 2 runs (216 atoms): 487 to 528 s each on 16 vCPUs (Intel Xeon).", "r²SCAN single point on the perfect supercell in our DFT code, 2 runs (64 to 216 atoms): 8 to 26 s each on 16 vCPUs (AMD EPYC).", "PBEsol single point on the perfect supercell in our DFT code (216 atoms): 20 s on 16 vCPUs (AMD EPYC).", "RPBE single point on the perfect supercell in our DFT code (216 atoms): 25 s on 16 vCPUs (AMD EPYC).", "r²SCAN stresses of the perfect crystal, for its volume, in our DFT code (2 atoms): 9 s on 8 vCPUs (AMD EPYC)."]}